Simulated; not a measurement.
{"series": "F adatoms on faces of Pd", "what_changes": "the face", "about": "These values are gathered from the members' own records, and the series may have further members that aren't given here. A pair of members is compared in the methods that have both. The methods disagree on it if two put it in opposite orders, each by more than any stated margin, and it's otherwise too close to tell if one is within that margin. Signs are counted likewise. A percentage is null where the mean size is within the margin. Agreement between methods doesn't show that they're right.", "quantities": [{"quantity": "barrier for hopping, in the easiest direction, in eV", "methods_and_checks": ["Plane-wave PAW in the DFT code. Sites and paths were searched on a learned potential that was corrected to each member's first method, and were converged in every semilocal one, while any hybrid's values are single points. A barrier for hopping is the highest saddle on the lowest route that was found from the adatom's lowest site to a copy of it, less that site's energy. On flat faces, mostly of metals, r²SCAN+rVV10's barriers have a median error of 26% against 87 measurements, which misses our mark of 20%."], "members": [{"member": "Pd(100)", "note": "Its own record lists a doubt.", "PBEsol": 0.124, "r²SCAN+rVV10": 0.036, "RPBE": 0.109}, {"member": "Pd(111)", "note": "Its own record lists a doubt.", "PBEsol": 0.186, "r²SCAN+rVV10": 0.179, "RPBE": 0.13}], "agreement": {"margin": 0.02, "all methods": {"on_each_member's_sign": {"agree": 2, "disagree": 0}, "on_each_pair's_order": {"agree": 1, "disagree": 0}}, "r²SCAN+rVV10 against PBEsol": {"on_each_member's_sign": {"agree": 2, "disagree": 0}, "on_each_pair's_order": {"agree": 1, "disagree": 0}, "mean_difference": -0.0475, "mean_absolute_difference_as_percent_of_the_mean_size": 30.6, "mean_absolute_difference_in_changes_between_members_as_percent_of_their_mean_size": 130.6}, "RPBE against PBEsol": {"on_each_member's_sign": {"agree": 2, "disagree": 0}, "on_each_pair's_order": {"agree": 1, "disagree": 0}, "mean_difference": -0.0355, "mean_absolute_difference_as_percent_of_the_mean_size": 22.9, "mean_absolute_difference_in_changes_between_members_as_percent_of_their_mean_size": 66.1}}}, {"quantity": "adsorption energy, in eV", "methods_and_checks": ["Plane-wave PAW in the DFT code. Sites and paths were searched on a learned potential that was corrected to each member's first method, and were converged in every semilocal one, while any hybrid's values are single points. An adsorption energy is from the clean slab and the free atom, and is negative where the atom binds. Against 26 measured adsorption energies of metal atoms, nearly all on metals, r²SCAN+rVV10's median error is 26% (0.53 eV; always guessing the measured median gives 15%), and it binds too strongly in 21. That misses our mark of 10%."], "members": [{"member": "Pd(100)", "note": "Its own record lists a doubt.", "PBEsol": -3.746, "r²SCAN+rVV10": -3.56, "RPBE": -3.151}, {"member": "Pd(111)", "note": "Its own record lists a doubt.", "PBEsol": -3.548, "r²SCAN+rVV10": -3.388, "RPBE": -2.96}], "agreement": {"margin": 0.02, "all methods": {"on_each_member's_sign": {"agree": 2, "disagree": 0}, "on_each_pair's_order": {"agree": 1, "disagree": 0}}, "r²SCAN+rVV10 against PBEsol": {"on_each_member's_sign": {"agree": 2, "disagree": 0}, "on_each_pair's_order": {"agree": 1, "disagree": 0}, "mean_difference": 0.173, "mean_absolute_difference_as_percent_of_the_mean_size": 4.7, "mean_absolute_difference_in_changes_between_members_as_percent_of_their_mean_size": 13.1}, "RPBE against PBEsol": {"on_each_member's_sign": {"agree": 2, "disagree": 0}, "on_each_pair's_order": {"agree": 1, "disagree": 0}, "mean_difference": 0.592, "mean_absolute_difference_as_percent_of_the_mean_size": 16.2, "mean_absolute_difference_in_changes_between_members_as_percent_of_their_mean_size": 3.5}}}]}